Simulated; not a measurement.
{"formula": "MgTiWO6", "space_group": "P-31c", "property": "Bader charges", "method": {"name": "r²SCAN, with Bader's analysis of the density", "program": "our DFT code", "known_error": "In our tests on over 100 crystals, our DFT code's and VASP's mean charges of an element differed by 0.01 e in the median, and by about 0.3 e at most, in perchlorates, where our DFT code's match a calculation with all the electrons."}, "notes": ["A Bader charge is not an oxidation state: in a salt it's usually smaller, and in an alloy it also counts how the atoms share the space.", "Our own script averages the atoms' charges, and gives any maximum of the density on a bond between two like atoms of a non-metal or metalloid to those atoms.", "The values leave out spin–orbit coupling.", "The remaining notes are on the crystal's structure and ground state.", "In a wide-gap oxide of Ti, V, Nb, Ta, Mo or W, the gap in r²SCAN is typically 0 to 15% below the measured edge of absorption, by our tests."], "structure": {"cell": {"a": 5.034, "c": 9.008}, "sites": [["Mg", "2b", 0, 0, 0], ["Ti", "2c", "1/3", "2/3", 0.25], ["W", "2d", "2/3", "1/3", 0.25], ["O", "12i", 0.0059, 0.3557, 0.6345]], "relaxed_in": "r²SCAN", "starting_structure": "a calculated one from the Alexandria database"}, "values": {"mean_charges_e": {"Mg": 1.79, "Ti": 2.33, "W": 3.14, "O": -1.21}, "mean_basin_volumes_Å3": {"Mg": 5.1, "Ti": 6.7, "W": 8.5, "O": 13.1}}, "ground_state": {"method": "r²SCAN", "program": "our DFT code", "energy_above_hull_meV_per_atom": 83, "magnetic_order": "none"}, "run_times": {"this_property": ["Our DFT code, r²SCAN single point with Bader charges (18 atoms, 256 k-points): 21 s on 4 vCPUs (AMD EPYC)."]}}